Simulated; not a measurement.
{"formula": "Dy3CuGeS7", "space_group": "P6_3", "property": "Bader charges", "method": {"name": "r²SCAN, with Bader's analysis of the density", "program": "our DFT code", "known_error": "In our tests on ten compounds of lanthanides with 4f in the core, our DFT code's charge on the lanthanide was 0.03 to 0.08 e higher than VASP's, and no other element's differed by more."}, "notes": ["Sites are numbered by element in the order of the structure's list, and are given only where an element's atoms differ by 0.05 e or more.", "A Bader charge is not an oxidation state: in a salt it's usually smaller, and in an alloy it also counts how the atoms share the space.", "Our own script averages the atoms' charges, and gives any maximum of the density on a bond between two like atoms of a non-metal or metalloid to those atoms.", "The remaining notes are on the crystal's structure and ground state.", "Dy is calculated as trivalent, with its 4f electrons held in the core, so their moment and levels are left out. Its PAW file is pslibrary's, regenerated with an added f projector that was set by agreement with VASP.", "r²SCAN puts Cu's and Ag's filled d levels too high, so such a compound's gap is typically 0.6 to 1.1 eV too narrow, and can close."], "values": {"mean_charges_e": {"Dy": 1.98, "Cu": 0.38, "Ge": 1.44, "S": -1.11}, "charges_of_unlike_sites_e": {"S1": -1.05, "S2": -1.2, "S3": -1.04}, "mean_basin_volumes_Å3": {"Dy": 15.6, "Cu": 12.8, "Ge": 11.7, "S": 24.6}}, "structure": {"cell": {"a": 9.822, "c": 5.837}, "sites": [["Dy", "6c", 0.1357, 0.3582, 0], ["Cu", "2a", 0, 0, 0.0665], ["Ge", "2b", "1/3", "2/3", 0.4181], ["S", "2b", "1/3", "2/3", 0.7933], ["S", "6c", 0.1013, 0.2586, 0.5451], ["S", "6c", 0.0982, 0.577, 0.2587]], "relaxed_in": "r²SCAN", "starting_structure": "a calculated one from the Materials Project"}, "ground_state": {"method": "r²SCAN", "program": "our DFT code", "energy_above_hull_meV_per_atom": 0, "magnetic_order_without_4f_moments": "none"}, "run_times": {"this_property": ["Our DFT code, r²SCAN single point with Bader charges (24 atoms, 112 k-points): 22 s on 16 vCPUs (AMD EPYC)."]}}